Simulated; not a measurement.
{"formula": "W2N3", "space_group": "P6_3/mmc", "property": "optical response and colour of a metal", "method": {"name": "r²SCAN+rVV10", "program": "dft", "known_error": "In our tests on 21 metals, its reflectance near 633 nm missed the measured one by 4 percentage points in the median, but by 19 to 28 in copper, TiN and AuAl₂, and in an earlier test by 38 in VN."}, "notes": ["The spectrum is that of independent particles, without local fields or spin–orbit coupling. The free electrons' damping isn't calculated, but taken as 0.1 eV. The transitions between bands are smeared by 0.1 eV, and their lifetimes, which would smooth peaks and dips, are left out.", "A reflectance is a flat surface's at normal incidence, and the colour is that of its mirror reflection in daylight. They and ε are means over polarisations. The film is free-standing and has that mean ε, and the sunlight is AM1.5G. The sphere is far smaller than the wavelength, and a value for a range is a mean over photon energy.", "Local fields would change ε most for light polarised perpendicular to its layers.", "The lowest plasmon is taken as the first energy at which ε₁ rises through zero with an ε₂ under 2, or under 5 if that zero is sharp. The strongest peak of energy loss can lie far higher. Over 8 eV ε₁ often grazes zero, so the plasmon can be many eV wide, and another zero could have counted. Its energy hasn't been tested against measurement.", "The remaining notes are on the crystal's structure and ground state.", "A real form can lie above another if it is made at high pressure or temperature. DFT can also misrank two forms, as r²SCAN puts rutile above anatase, and hcp Co above bcc."], "structure": {"cell": {"a": 2.889, "c": 15.402}, "sites": [["W", "4f", "1/3", "2/3", 0.6553], ["N", "2c", "1/3", "2/3", 0.25], ["N", "4f", "1/3", "2/3", 0.0833]], "relaxed_in": "r²SCAN+rVV10", "starting_structure": "a calculated one from the Materials Project"}, "values": {"unscreened_plasma_energy_of_free_electrons_eV": 3.82, "least_unscreened_plasma_energy_over_polarisations_eV": 2.13, "polarisation_of_plasmon_and_onset": "across c", "lowest_plasmon_eV": 16.09, "interband_onset_eV": null, "reflectance_percent": {"450 nm": 41, "550 nm": 34, "633 nm": 34, "650 nm": 34}, "permittivity_at_633_nm": {"ε1": 12, "ε2": 6.6}, "interband_ε2": {"0.5 eV": 6.7, "0.75 eV": 2.8, "1 eV": 3.1, "1.25 eV": 4.2, "1.5 eV": 3.8, "2 eV": 6.6, "3 eV": 12, "5 eV": 11}, "colour_CIELAB": {"L*": 65, "a*": 3, "b*": -7, "C*": 8}, "sunlight_absorbed_by_an_opaque_piece_percent": 63, "daylight_through_a_10_nm_film_percent": 46, "width_of_hyperbolic_range_eV": 0.0, "absorption_of_a_small_sphere_in_water_um2_per_um3": {"400 to 700 nm": 5.6, "700 to 1350 nm": 6.8}, "mean_interband_ε2_from_800_to_2500_nm": 3.6}, "ground_state": {"method": "r²SCAN+rVV10", "program": "dft", "energy_above_hull_meV_per_atom": 380, "magnetic_order": "none"}, "notes_on_the_results": {"notes": ["The free electrons' plasma energy is 3.82 eV (4.4 across c and 2.1 along c). The plasmon is given for light polarised across c, where the crystal conducts best. That polarisation's ε₁ first rises through zero at 1.02 eV, but with an ε₂ of 5.2 that is too damped to count as a plasmon. The lowest zero that is sharp, or has little loss, is the plasmon at 16.09 eV.", "Up to 8 eV, the mean ε₂ of the transitions between bands has local peaks of 14 at 3.4 eV and 14 at 7.0 eV. For light polarised across c, the ε₂ of the transitions between bands is already over 1 at 0.3 eV, the lowest energy that is looked at, so no onset is given. A clear window, in which it stays under 1 just above the plasmon, is looked for only where the plasmon lies under 5 eV.", "At 633 nm, by axis, ε is 14 + 9.2i across c and 9.0 + 1.6i along c. Depending on the polarisation, it reflects 38% across c and 25% along c, a contrast of 13 points.", "Between 0.5 and 5 eV, a small sphere of it in water absorbs with its most prominent peak at 0.94 eV, where its cross-section for each volume is 17 μm² per μm³ and ε is −3.8 + 4.5i for the polarisation that absorbs most. By 5 eV that cross-section has risen further, to 34. The sphere's plasmon needs ε₁ near −3.5 and a small ε₂.", "From 7.04 eV to 8 eV, the highest that is looked at, ε₁ is negative for one polarisation and positive for another, and that is the widest of several such stretches. But to count as hyperbolic it has to be larger in size than ε₂ in both, and no such range is 0.05 eV wide. Within that stretch it comes nearest at 7.52 eV, where ε is −2.8 + 9.8i across c and 5.6 + 5.2i along c.", "The remaining notes are on the crystal's structure and ground state.", "The crystal lies 380 meV per atom above another structure of this formula, one from the Materials Project in space group Cm."]}, "run_times": {"this_property": ["r²SCAN+rVV10 single point with independent-particle optics (10 atoms, 675 k-points, 57 empty bands): 18 min on 4 vCPUs (Intel Xeon)."]}}